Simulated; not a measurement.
{"material": "amorphous SiO₂/largely crystalline HfO₂ with an oxide layer of 50% Al and 50% Ti, at 3.6×10¹⁴ cations/cm²", "family": "thinner and thicker dipole layers between amorphous silica and largely crystalline hafnia", "design": {"dopant": "Al", "codopant": "Ti", "share": 50, "cations": 4}, "added_cations_1e14_per_cm2": {"Al": 1.81, "Ti": 1.81}, "method": "Learned potentials made this structure. NEP89 quenched the two films, and PET-MAD relaxed them, and then, with every mass set to 25 u, melted the middle of the stack at 5000 K, held it at 3200 K for 4.5 ps, cooled it to 1400 K in 9 ps and then to 100 K, and relaxed it. r²SCAN at 500 eV (PAW, Γ point, dipole correction) then relaxed it for up to 12 steps, towards 0.12 eV/Å. Atoms tagged 0 stayed where the potentials put them, and those tagged 2 moved as one body. The undoped stacks' and crystalline oxides' values were calculated beforehand in the DFT code, with the same PAW files. A threshold shift is the vacuum step of a blank, which is the same stack with a layer of HfO₂, less this stack's. The blank's layer has as many cations as this one. What HSE06 adds to the blank is taken from a blank with eight. No cell was tested for whether bonds still join the silica to the hafnia.", "check_against_measurements": "At this dose the method failed its check. With La, Al and Y, mean shifts from the blank were 0.165 V off, where predicting no shift gives 0.166, though the three came out in the measured order. From the stack with no layer, which wasn't the check's zero, they were 0.05 V off. The measured values were interpolated or scaled from other doses, and the other elements and quantities are unchecked at this one. Measured with Al alone, in other stacks: +40 mV for each 10¹⁴/cm² (Suarez-Segovia et al., IEEE Electron Device Letters), and +0.12 V for 0.56 nm of its oxide (Zheng et al., IEEE Transactions on Electron Devices, 2022). Measured with Ti alone, in other stacks: about +0.25 V for 1 nm of its oxide (Maeng et al., Applied Physics Letters 96, 082905, 2010).", "limits": "There is no silicon channel, gate metal or fixed charge, and the layer was put at the interface by hand. The potentials have no explicit long-range electrostatics. PET-MAD's energies favour large dipoles more than r²SCAN's do, so it probably exaggerates differences between layers. The slab's free faces can set its gap. The melt's height is fixed by an assumed volume for each oxide, which the added thickness mostly repeats.", "note": "This is one small glass. Its step scatters from glass to glass by 0.6 to 1.2 V, depending on the layer, so only the mean of many is a prediction. A state's shares are as the DFT code divides it among the atoms, and another division would give other shares.", "zero_of_the_shifts": "The blank only adds HfO₂ to HfO₂, which should shift nothing, yet its vacuum step lies 0.21 ± 0.05 V from that of the stack with no layer, for an unknown cause. So the zero of these shifts is unsure by about that much, and those from the blank were mostly more negative than the measured ones.", "threshold_shift_of_all_cells_V": {"mean": 0.027, "standard_error": 0.071, "cells": 127, "mean_from_the_stack_with_no_layer": 0.244}, "r2SCAN": {"vacuum_step_hafnia_less_silica_eV": -1.448, "slab_gap_eV": 3.18, "highest_filled_state_shares": {"O": 0.93, "Si": 0.0, "Hf": 0.06, "Ti": 0.0, "Al": 0.0}, "lowest_empty_state_shares": {"O": 0.22, "Si": 0.0, "Hf": 0.06, "Ti": 0.72, "Al": 0.0}, "threshold_shift_V": 0.177, "largest_force_left_eV_per_angstrom": 0.08, "dopants": {"Al": {"effective_coordination_number": 3.9, "oxygen_bond_angstrom": 1.768, "share_of_its_oxygens_on_Si": 0.5, "share_of_its_oxygens_on_Hf": 0.5}, "Ti": {"effective_coordination_number": 4.39, "oxygen_bond_angstrom": 1.879, "share_of_its_oxygens_on_Si": 0.4, "share_of_its_oxygens_on_Hf": 0.6}}, "Si_O_Si_bridges": 42, "oxygens_on_one_Si": 12, "O_O_bonds": 0}, "structure_from_the_learned_potentials": {"cell_angstrom": [10.5, 10.5, 28.0], "elements": "O Si O O O Si Si Si Si O O Si O O O O Si O O O O O O Si O Si O O O O O Si O O O O Si O O Si O O Si O Si Si O O O Si Si Si Si O Si Si O Si O O O Si Si O O O O O O O O O O Hf O O O Hf Hf Hf O O O Hf O O O O Hf Hf Hf Hf O Hf Hf O O O O O Hf Hf O O O Hf Hf Hf O O O O O O O Hf O O O O O O O Hf O O Hf Hf Hf O O Hf O O O O Hf O O O O O O Hf O O Ti Al O O O Al Ti O O", "tags": "10011101111111000001100011010111011110101011100001010001110100000111000122221112212121111111212211222121222122221112111221121212211122112211221211111111111", "positions_angstrom": [[7.101, 7.223, 10.858], [4.524, 10.298, 6.024], [1.972, 4.996, 6.57], [3.23, 0.024, 9.918], [9.461, 5.359, 14.434], [8.657, 9.427, 13.466], [3.104, 3.962, 7.14], [8.536, 6.905, 11.525], [6.602, 2.351, 13.289], [1.197, 8.871, 10.086], [8.638, 7.866, 12.846], [3.369, 8.105, 12.798], [8.364, 0.19, 9.884], [8.336, 2.572, 10.711], [4.598, 0.019, 7.662], [3.506, 0.895, 5.36], [0.924, 6.164, 7.035], [7.426, 4.479, 6.417], [9.435, 8.549, 8.734], [7.699, 4.333, 16.004], [6.696, 1.273, 12.068], [1.912, 10.171, 6.965], [0.801, 6.593, 8.604], [9.848, 1.529, 6.368], [2.141, 7.046, 12.919], [3.971, 3.582, 12.238], [3.828, 8.836, 5.8], [3.522, 4.901, 13.062], [4.62, 3.964, 6.473], [0.841, 4.765, 12.756], [4.962, 6.338, 9.628], [0.159, 7.798, 9.506], [3.237, 8.404, 8.318], [3.468, 8.115, 17.372], [4.733, 4.009, 10.866], [1.956, 5.403, 15.091], [1.981, 10.073, 10.878], [7.57, 10.186, 7.617], [6.693, 2.617, 17.3], [2.565, 8.672, 6.844], [8.854, 0.06, 12.288], [9.697, 3.078, 6.775], [7.652, 2.703, 15.967], [5.389, 8.938, 9.725], [5.528, 7.538, 10.539], [2.15, 1.126, 6.243], [9.974, 0.565, 7.681], [9.91, 5.659, 6.651], [6.497, 2.114, 7.004], [4.747, 4.759, 9.433], [7.138, 0.727, 6.433], [8.093, 1.025, 11.225], [8.919, 4.444, 7.123], [8.658, 4.427, 8.741], [4.135, 9.626, 8.946], [9.109, 3.919, 10.238], [6.746, 1.826, 14.875], [2.075, 5.522, 13.44], [6.092, 4.233, 8.619], [2.702, 9.444, 12.201], [2.488, 2.455, 7.139], [8.942, 10.105, 8.499], [6.124, 3.7, 7.076], [1.508, 7.546, 6.361], [8.492, 1.073, 5.589], [8.687, 5.15, 11.49], [5.034, 2.822, 13.254], [9.902, 7.12, 10.739], [3.309, 4.565, 8.605], [6.03, 0.002, 5.488], [0.724, 1.404, 5.511], [2.704, 2.679, 11.967], [3.532, 2.706, 20.822], [5.282, 3.823, 21.103], [0.036, 5.233, 20.621], [5.276, 5.194, 22.572], [1.158, 2.526, 16.059], [7.024, 1.206, 18.76], [6.978, 7.99, 18.316], [7.035, 1.24, 22.212], [7.033, 10.483, 20.63], [0.128, 0.112, 17.369], [1.781, 10.444, 22.584], [3.536, 1.286, 15.527], [7.03, 7.957, 20.813], [5.417, 9.088, 19.056], [1.918, 9.427, 19.053], [9.971, 7.588, 16.653], [4.658, 7.415, 15.928], [3.699, 9.99, 18.389], [0.033, 1.995, 17.881], [0.19, 1.1, 14.752], [3.521, 5.234, 20.621], [3.624, 2.734, 18.375], [8.786, 3.822, 21.106], [8.779, 5.196, 22.573], [2.068, 0.616, 14.477], [5.191, 3.89, 18.989], [8.788, 10.444, 22.582], [5.283, 10.444, 22.586], [5.28, 9.074, 21.113], [3.17, 6.583, 18.824], [3.529, 10.482, 20.629], [6.428, 8.203, 16.36], [0.035, 2.707, 20.823], [3.526, 6.485, 22.206], [1.783, 3.824, 21.109], [0.14, 8.675, 18.16], [0.034, 10.484, 20.625], [0.029, 7.958, 20.816], [5.286, 2.387, 22.632], [1.775, 7.637, 22.636], [5.154, 5.539, 15.92], [3.703, 3.122, 16.359], [4.95, 1.221, 18.808], [3.534, 1.237, 22.212], [7.312, 10.332, 17.407], [8.823, 2.148, 18.89], [2.845, 0.946, 17.352], [1.785, 2.386, 22.64], [5.28, 7.634, 22.634], [5.357, 6.583, 18.365], [7.832, 3.394, 13.294], [7.028, 6.487, 22.202], [1.675, 2.814, 18.886], [7.025, 5.233, 20.617], [6.175, 4.877, 17.466], [8.781, 9.075, 21.109], [0.035, 1.236, 22.213], [9.141, 2.056, 16.03], [4.005, 8.206, 14.278], [9.312, 5.761, 16.409], [7.037, 2.708, 20.819], [8.776, 7.637, 22.633], [10.454, 2.416, 13.22], [7.798, 6.133, 17.78], [1.778, 9.075, 21.11], [3.528, 7.958, 20.822], [0.128, 4.536, 17.193], [2.916, 4.893, 17.866], [1.779, 5.195, 22.583], [8.784, 2.387, 22.639], [8.785, 8.7, 19.004], [0.029, 6.489, 22.206], [4.614, 7.619, 11.863], [9.916, 9.812, 14.415], [9.556, 4.223, 13.13], [1.018, 2.453, 11.668], [0.131, 3.548, 10.554], [4.866, 10.395, 15.996], [0.99, 0.781, 11.156], [6.575, 9.957, 15.821], [1.833, 4.235, 16.46], [1.331, 7.037, 18.677], [7.299, 9.664, 14.287]]}, "structure_after_r2SCAN": {"cell_angstrom": [10.5, 10.5, 28.0], "elements": "O Si O O O Si Si Si Si O O Si O O O O Si O O O O O O Si O Si O O O O O Si O O O O Si O O Si O O Si O Si Si O O O Si Si Si Si O Si Si O Si O O O Si Si O O O O O O O O O O Hf O O O Hf Hf Hf O O O Hf O O O O Hf Hf Hf Hf O Hf Hf O O O O O Hf Hf O O O Hf Hf Hf O O O O O O O Hf O O O O O O O Hf O O Hf Hf Hf O O Hf O O O O Hf O O O O O O Hf O O Ti Al O O O Al Ti O O", "tags": "10011101111111000001100011010111011110101011100001010001110100000111000122221112212121111111212211222121222122221112111221121212211122112211221211111111111", "positions_angstrom": [[7.074, 7.193, 10.822], [4.524, 10.298, 6.024], [1.972, 4.996, 6.57], [3.21, 0.021, 9.906], [9.335, 5.314, 14.394], [8.601, 9.36, 13.447], [3.104, 3.962, 7.14], [8.506, 6.862, 11.484], [6.484, 2.312, 13.198], [1.199, 8.829, 10.092], [8.605, 7.818, 12.802], [3.303, 8.034, 12.72], [8.384, 0.17, 9.894], [8.319, 2.556, 10.71], [4.598, 0.019, 7.662], [3.506, 0.895, 5.36], [0.924, 6.164, 7.035], [7.426, 4.479, 6.417], [9.435, 8.549, 8.734], [7.566, 4.235, 15.957], [6.613, 1.247, 11.971], [1.912, 10.171, 6.965], [0.801, 6.593, 8.604], [9.848, 1.529, 6.368], [2.044, 7.001, 12.759], [3.881, 3.558, 12.166], [3.828, 8.836, 5.8], [3.41, 4.862, 12.993], [4.62, 3.964, 6.473], [0.72, 4.718, 12.713], [4.952, 6.342, 9.572], [0.147, 7.782, 9.504], [3.237, 8.404, 8.318], [3.271, 7.995, 17.276], [4.706, 4.011, 10.844], [1.854, 5.405, 14.997], [1.964, 10.05, 10.862], [7.57, 10.186, 7.617], [6.474, 2.502, 17.169], [2.565, 8.672, 6.844], [8.781, 0.06, 12.324], [9.697, 3.078, 6.775], [7.483, 2.61, 15.873], [5.389, 8.944, 9.724], [5.508, 7.524, 10.505], [2.15, 1.126, 6.243], [9.974, 0.565, 7.681], [9.91, 5.659, 6.651], [6.497, 2.114, 7.004], [4.742, 4.761, 9.415], [7.138, 0.727, 6.433], [8.056, 1.008, 11.215], [8.919, 4.444, 7.123], [8.658, 4.427, 8.741], [4.135, 9.626, 8.946], [9.094, 3.897, 10.217], [6.603, 1.753, 14.758], [1.962, 5.5, 13.342], [6.092, 4.233, 8.619], [2.7, 9.423, 12.178], [2.488, 2.455, 7.139], [8.942, 10.105, 8.499], [6.124, 3.7, 7.076], [1.508, 7.546, 6.361], [8.492, 1.073, 5.589], [8.646, 5.113, 11.45], [4.916, 2.764, 13.175], [9.874, 7.077, 10.707], [3.309, 4.565, 8.605], [6.03, 0.002, 5.488], [0.724, 1.404, 5.511], [2.627, 2.651, 11.872], [3.31, 2.539, 20.698], [5.06, 3.656, 20.98], [-0.187, 5.066, 20.498], [5.053, 5.027, 22.449], [0.954, 2.464, 15.973], [6.794, 1.128, 18.668], [6.775, 7.878, 18.236], [6.812, 1.073, 22.089], [6.81, 10.316, 20.507], [-0.064, 0.078, 17.283], [1.559, 10.277, 22.461], [3.461, 1.192, 15.365], [6.807, 7.79, 20.69], [5.187, 8.949, 18.945], [1.7, 9.353, 18.931], [9.818, 7.512, 16.564], [4.496, 7.26, 15.874], [3.483, 9.872, 18.272], [-0.185, 1.964, 17.778], [0.065, 1.032, 14.67], [3.298, 5.067, 20.498], [3.415, 2.615, 18.22], [8.563, 3.655, 20.983], [8.556, 5.029, 22.45], [1.946, 0.61, 14.347], [4.982, 3.753, 18.872], [8.565, 10.277, 22.459], [5.06, 10.278, 22.463], [5.057, 8.908, 20.99], [2.972, 6.453, 18.732], [3.307, 10.315, 20.506], [6.264, 8.07, 16.27], [-0.188, 2.54, 20.7], [3.303, 6.318, 22.083], [1.56, 3.657, 20.986], [-0.066, 8.622, 18.058], [-0.188, 10.317, 20.502], [-0.194, 7.791, 20.693], [5.064, 2.22, 22.509], [1.552, 7.47, 22.513], [5.037, 5.4, 15.837], [3.514, 3.028, 16.212], [4.743, 1.102, 18.709], [3.311, 1.07, 22.089], [7.11, 10.235, 17.34], [8.58, 2.154, 18.774], [2.717, 0.832, 17.169], [1.563, 2.219, 22.516], [5.058, 7.467, 22.511], [5.152, 6.462, 18.244], [7.698, 3.372, 13.231], [6.805, 6.32, 22.079], [1.484, 2.694, 18.784], [6.803, 5.066, 20.494], [6.022, 4.754, 17.396], [8.558, 8.908, 20.986], [-0.188, 1.068, 22.09], [8.964, 1.961, 15.937], [3.889, 8.052, 14.219], [9.143, 5.692, 16.359], [6.814, 2.541, 20.696], [8.553, 7.47, 22.51], [10.343, 2.37, 13.145], [7.625, 6.04, 17.728], [1.556, 8.908, 20.986], [3.305, 7.79, 20.699], [-0.034, 4.467, 17.096], [2.703, 4.779, 17.74], [1.557, 5.028, 22.46], [8.561, 2.22, 22.516], [8.581, 8.592, 18.892], [-0.194, 6.322, 22.083], [4.571, 7.569, 11.812], [9.861, 9.701, 14.399], [9.44, 4.168, 13.103], [0.939, 2.411, 11.619], [0.115, 3.506, 10.478], [4.742, 10.275, 15.83], [0.938, 0.731, 11.136], [6.434, 9.809, 15.743], [1.661, 4.168, 16.313], [1.159, 6.971, 18.616], [7.232, 9.568, 14.246]]}, "run_times": ["melt and quench of 2 cells with the learned potential PET-MAD, 64 runs (155 atoms): 1,878 to 4,129 s each on 4 vCPUs (AMD EPYC, Intel Xeon).", "r²SCAN relaxation, 128 runs (155 atoms): 105 to 705 s each on 16 vCPUs (AMD EPYC, Intel Xeon).", "HSE06 single point, 4 runs (155 atoms): 358 to 824 s each on 16 vCPUs (AMD EPYC, Intel Xeon)."]}